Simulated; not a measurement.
{"formula": "YRh4Ga3", "space_group": "R-3m", "property": "relaxed structure and formation energy", "method": {"name": "r²SCAN", "program": "dft", "known_error": "On alloys and other crystals with few anions or none in our tests, it missed measured formation enthalpies by 0.05 eV per atom and volumes by 1.5% on average. Its competing phases and elements may have used any of our builds. Put on one zero, their energies agreed within 0.13 meV per atom in nine of ten, but about one magnetic run in fifty ended in another state."}, "notes": ["A learned potential took the relaxation's first steps, and DFT finished it. No distortion of lower symmetry was looked for, except any that an order of spins or orbitals brings, so the crystal may be unstable against one.", "The hull is built from a list of measured and predicted phases of these elements, in the same method. Most of those were relaxed by a learned potential and then loosely by DFT, which in a few left the potential's cell as it was.", "In our tests the cohesive energies of 22 transition metals missed by 0.4 eV per atom on average, and a compound carries its elements' errors in proportion.", "The states at the Fermi level are averaged over about 0.1 eV.", "A label such as Rh1 counts that element's sites, in the structure's order.", "The formation energy is relative to hcp Y (ferromagnetic in r²SCAN, unlike the real metal; the moments lower that metal by about 40 meV per Y atom), fcc Rh and α-Ga.", "Our list of phases has no other structure of this formula, so none was compared."], "structure": {"cell": {"a": 4.352, "c": 22.068}, "sites": [["Y", "3a", 0, 0, 0], ["Rh", "6c", 0, 0, 0.1303], ["Rh", "6c", 0, 0, 0.3886], ["Ga", "3b", 0, 0, 0.5], ["Ga", "6c", 0, 0, 0.2479]], "relaxed_in": "r²SCAN", "before_relaxation": {"source": "a calculated one from the Alexandria database", "space_group": "R-3m", "cell": {"a": 4.41, "c": 22.073}, "sites": [["Y", "3a", 0, 0, 0], ["Rh", "6c", 0, 0, 0.1304], ["Rh", "6c", 0, 0, 0.3872], ["Ga", "3b", 0, 0, 0.5], ["Ga", "6c", 0, 0, 0.2491]]}}, "values": {"formation_energy_eV_per_atom": -0.795, "energy_above_hull_meV_per_atom": 23, "cohesive_energy_eV_per_atom": 5.09, "band_gap_eV": 0.0, "states_at_fermi_level_per_eV_per_atom": 0.24, "unenhanced_sommerfeld_coefficient_mJ_per_K2_per_mol_of_atoms": 0.56, "density_g_per_cm3": 9.77, "volume_Å3_per_atom": 15.09, "magnetic_order": "none", "dimensions_of_bonding": 3, "is_polar": false, "nearest_neighbours_Å": {"Rh–Ga": 2.46, "Y–Rh": 2.79}, "neighbours": {"Y": "8 Rh (6 at 2.79 and 2 at 2.88 Å) and 6 Ga at 3.14 Å", "Rh1": "7 Ga (1 at 2.59, 3 at 2.64 and 3 at 2.70 Å), 1 Y at 2.88 Å and 6 Rh (3 at 2.98 and 3 at 3.01 Å)", "Rh2": "5 Ga (1 at 2.46, 3 at 2.60 and 1 at 3.11 Å), 3 Y at 2.79 Å and 3 Rh at 3.01 Å", "Ga1": "8 Rh (2 at 2.46 and 6 at 2.64 Å) [cube]", "Ga2": "8 Rh (7 at 2.59 to 2.70 and 1 at 3.11 Å), 3 Ga at 3.09 Å and 3 Y at 3.14 Å"}, "lowest_mixture_of_other_formulas": [{"formula": "Y2Rh5Ga3", "space_group": "R-3m", "share_of_atoms": 0.625, "formation_energy_eV_per_atom": -0.872, "structure_is_by_analogy": true}, {"formula": "RhGa", "space_group": "Pm-3m", "share_of_atoms": 0.375, "formation_energy_eV_per_atom": -0.727, "structure_is_from": "the Materials Project"}], "energy_above_that_mixture_meV_per_atom": 23}, "notes_on_the_results": {"notes": ["The relaxed crystal is itself among the listed phases, one from Alexandria.", "No lower state came from starting with parallel spins."]}, "run_times": {"relaxation_and_ground_state": ["The learned potential PET-MAD, first guess at the structure, which DFT may not use (8 atoms): 14 s on 4 vCPUs (Intel Xeon).", "r²SCAN single point, 5 runs (8 atoms): from 5 s (256 k-points, light settings) to 12 s (864 k-points) on 4 vCPUs (AMD EPYC), summing to 43 s.", "r²SCAN relaxation (8 atoms, 392 k-points, 6 steps): 8 s on 16 vCPUs (AMD EPYC).", "r²SCAN single point with band energies (8 atoms, 392 k-points, bands at 180 k-points): 17 s on 4 vCPUs (AMD EPYC).", "Together these used 7.1 vCPU-minutes."]}}